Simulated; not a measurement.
{"formula": "PdCu4Ge", "space_group": "C2/m", "property": "orbital make-up of the electronic states", "method": {"name": "r²SCAN, with Löwdin's projections of the states", "program": "our DFT code", "known_error": "In our tests on 61 crystals, our DFT code and VASP agreed within 0.05 eV on a centre and 1 point on a share nine times in ten, but another choice of orbitals often changes a share by 10 to 60% of itself, and typically moves a centre by 0.1 eV, or by 0.3 for an early metal's d and 0.7 for a metal's p."}, "notes": ["Our DFT code projects the states on free atoms' orbitals, made orthogonal by Löwdin's method, and our own script averages over energy, so counts and shares are approximate.", "A shell's centre is the mean energy of the middle 80% of its filled states, over all its element's atoms, and its marks are the means around their 10% and 90% points. Its count includes its share of the bonds, so a formally empty shell has one too.", "Energies are from the Fermi level, and states are counted down to −12 eV, or −17 for Ge 4s and Ge 4p. A shell may have gaps between its marks, so its centre is a mean and needn't be a level. Weight in a distant band can pull a mark far out, and the centre too.", "Densities of states are of both spins, and are converged to about 5%, except beside narrow peaks and in dips. Those at the Fermi level are averaged over about 0.1 eV, so beside a steep edge they take in its tail.", "The rest of the states lies in shells that aren't named, such as most elements' outer s, or in no orbital, as between the atoms. Most metals' empty p shells aren't projected on, so their neighbours' counts and shares take in part of that weight."], "values": {"filled_shells": {"Pd 4d": {"electrons_per_atom": 9.4, "centre_eV": -3.5, "lower_mark_eV": -5.4, "upper_mark_eV": -1.5}, "Cu 3d": {"electrons_per_atom": 9.8, "centre_eV": -3.12, "lower_mark_eV": -4.6, "upper_mark_eV": -1.9}, "Ge 4s": {"electrons_per_atom": 1.5, "centre_eV": -9.29, "lower_mark_eV": -11.3, "upper_mark_eV": -1.8}, "Ge 4p": {"electrons_per_atom": 3.3, "centre_eV": -4.48, "lower_mark_eV": -7.1, "upper_mark_eV": -0.7}}, "states_at_the_fermi_level_per_eV_per_atom": 0.34, "mean_states_per_eV_per_atom_in_ranges_from_the_fermi_level": {"−1.5 to 0 eV": 0.43, "−0.3 to 0 eV": 0.34, "0 to 0.3 eV": 0.32, "0 to 1.5 eV": 0.28}, "shares_at_the_fermi_level_percent": {"Ge 4p": 25, "Cu 3d": 24, "Pd 4d": 13, "Ge 4s": 4, "the rest": 33}, "states_at_the_fermi_level_per_eV_per_atom_of_its_element": {"Pd 4d": 0.27, "Cu 3d": 0.12, "Ge 4s": 0.084, "Ge 4p": 0.51}}, "structure": {"cell": {"a": 8.368, "b": 3.814, "c": 5.107, "beta": 111.31}, "sites": [["Pd", "2a", 0, 0, 0], ["Cu", "4i", 0.32, 0, 0.6642], ["Cu", "4i", 0.3388, 0, 0.1727], ["Ge", "2c", 0, 0, 0.5]], "relaxed_in": "r²SCAN", "starting_structure": "a calculated one from the Alexandria database"}, "ground_state": {"method": "r²SCAN", "program": "our DFT code", "energy_above_hull_meV_per_atom": 60, "magnetic_order": "none"}, "notes_on_the_results": {"notes": ["Within 1.5 eV of the Fermi level the density of states, per eV and atom and averaged over about 0.1 eV, is highest (0.86) at the lower end of that range. Within 1.5 eV of the Fermi level it is lowest (0.24) at the upper end of that range."]}, "run_times": {"this_property": ["Our DFT code, r²SCAN single point with density of states (6 atoms, 800 k-points, 5,054-point k-mesh for the density of states): 29 s on 16 vCPUs (AMD EPYC)."]}}